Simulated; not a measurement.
{"formula": "NaCa2SbCl8", "space_group": "P2/m", "property": "orbital make-up of the electronic states", "method": {"name": "r²SCAN+rVV10, with Löwdin's projections of the states", "program": "our DFT code", "known_error": "In our tests on 61 crystals, our DFT code and VASP agreed within 0.05 eV on a centre and 1 point on a share nine times in ten, but another choice of orbitals often changes a share by 10 to 60% of itself, and typically moves a centre by 0.1 eV, or by 0.3 for an early metal's d and 0.7 for a metal's p."}, "notes": ["Our DFT code projects the states on free atoms' orbitals, made orthogonal by Löwdin's method, and our own script averages over energy, so counts and shares are approximate.", "A shell's centre is the mean energy of the middle 80% of its filled states, over all its element's atoms, and its marks are the means around their 10% and 90% points. Its count includes its share of the bonds, so a formally empty shell has one too.", "Energies are from the valence-band top, and states are counted down to −17 eV. A shell may have gaps between its marks, so its centre is a mean and needn't be a level. Weight in a distant band can pull a mark far out, and the centre too.", "The shares of the highest filled and the lowest empty state are means over any states that are degenerate with them. Those within 0.3 eV can differ, since a flatter band nearby can outweigh that state.", "The rest of the states lies in shells that aren't named, such as most elements' outer s, or in no orbital, as between the atoms. Most metals' empty p shells aren't projected on, so their neighbours' counts and shares take in part of that weight.", "The empty d shell of Ca is projected on for the shares, and not for the counts.", "The d shell of Ca is wide enough to take in part of the neighbours' states, so its weight in the filled states can be too high.", "These states are calculated without spin–orbit coupling, which would split Sb 5p.", "The remaining notes are on the crystal's structure and ground state.", "The gap of a halide in r²SCAN+rVV10 is typically 25 to 35% too narrow, by our tests.", "With spin–orbit coupling a gap in r²SCAN+rVV10 is usually too narrow, so it needn't be nearer the real one than the gap without."], "values": {"filled_shells": {"Sb 5s": {"electrons_per_atom": 2.0, "centre_eV": -7.02, "lower_mark_eV": -11.8, "upper_mark_eV": -0.2}, "Sb 5p": {"electrons_per_atom": 1.9, "centre_eV": null, "lower_mark_eV": null, "upper_mark_eV": -3.6}, "Cl 3p": {"electrons_per_atom": 5.6, "centre_eV": -2.09, "lower_mark_eV": -3.6, "upper_mark_eV": -1.1}}, "shares_within_0.3_eV_of_the_valence_band_top_percent": {"Cl 3p": 74, "Sb 5s": 22, "Ca 3d": 2, "the rest": 2}, "shares_within_0.3_eV_of_the_conduction_band_bottom_percent": {"Sb 5p": 61, "Cl 3p": 19, "Ca 3d": 9, "the rest": 11}, "shares_of_the_highest_filled_state_percent": {"Cl 3p": 75, "Sb 5s": 23, "Ca 3d": 1, "the rest": 1}, "shares_of_the_lowest_empty_state_percent": {"Sb 5p": 62, "Cl 3p": 15, "Ca 3d": 11, "the rest": 12}}, "structure": {"cell": {"a": 6.12, "b": 8.231, "c": 6.445, "beta": 90.32}, "sites": [["Na", "1a", 0, 0, 0], ["Ca", "2l", 0.5, 0.2414, 0.5], ["Sb", "1b", 0, 0.5, 0], ["Cl", "2m", 0.2623, 0, 0.3396], ["Cl", "2n", 0.2547, 0.5, 0.3431], ["Cl", "4o", 0.24, 0.2625, 0.8446]], "relaxed_in": "r²SCAN+rVV10", "starting_structure": "a calculated one from the Alexandria database"}, "ground_state": {"method": "r²SCAN+rVV10", "program": "our DFT code", "energy_above_hull_meV_per_atom": 42, "magnetic_order": "none"}, "notes_on_the_results": {"notes": ["Part of Sb 5p lies far down, among the s bands, which pull its lower mark down to −14.5 eV, and can pull its centre too, which comes out at −5.31 eV, so neither is given as a value."]}, "run_times": {"this_property": ["Our DFT code, r²SCAN+rVV10 single point with density of states, 2 runs (12 atoms, 48 k-points, 567-point k-mesh for the density of states): 42 to 53 s each on 16 vCPUs (Intel Xeon).", "Of these, the runs added for the analysis of the shells (methods run: r²SCAN+rVV10) used 11 vCPU-minutes.", "Of these, the runs added for the analysis of the band edges (methods run: r²SCAN+rVV10) used 14 vCPU-minutes.", "A calculation may also rest on runs that weren't added for it."]}}